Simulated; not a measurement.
{"material": "amorphous SiO₂/largely crystalline HfO₂ with an oxide layer of 50% Ta and 50% W, at 3.6×10¹⁴ cations/cm²", "family": "thinner and thicker dipole layers between amorphous silica and largely crystalline hafnia", "design": {"dopant": "W", "codopant": "Ta", "share": 50, "cations": 4}, "added_cations_1e14_per_cm2": {"Ta": 1.81, "W": 1.81}, "method": "Learned potentials made this structure. NEP89 quenched the two films, and PET-MAD relaxed them, and then, with every mass set to 25 u, melted the middle of the stack at 5000 K, held it at 3200 K for 4.5 ps, cooled it to 1400 K in 9 ps and then to 100 K, and relaxed it. r²SCAN at 500 eV (PAW, Γ point, dipole correction) then relaxed it for up to 12 steps, towards 0.12 eV/Å. Atoms tagged 0 stayed where the potentials put them, and those tagged 2 moved as one body. The undoped stacks' and crystalline oxides' values were calculated beforehand in the DFT code, with the same PAW files. A threshold shift is the vacuum step of a blank, which is the same stack with a layer of HfO₂, less this stack's. The blank's layer has as many cations as this one. What HSE06 adds to the blank is taken from a blank with eight. No cell was tested for whether bonds still join the silica to the hafnia.", "check_against_measurements": "At this dose the method failed its check. With La, Al and Y, mean shifts from the blank were 0.165 V off, where predicting no shift gives 0.166, though the three came out in the measured order. From the stack with no layer, which wasn't the check's zero, they were 0.05 V off. The measured values were interpolated or scaled from other doses, and the other elements and quantities are unchecked at this one. Measured with Ta alone, in other stacks: about +0.1 V from a cap of unknown dose (Sato et al., VLSI Symposium 2008). No measured shift was compared for W.", "limits": "There is no silicon channel, gate metal or fixed charge, and the layer was put at the interface by hand. The potentials have no explicit long-range electrostatics. PET-MAD's energies favour large dipoles more than r²SCAN's do, so it probably exaggerates differences between layers. The slab's free faces can set its gap. The melt's height is fixed by an assumed volume for each oxide, which the added thickness mostly repeats.", "note": "This is one small glass. Its step scatters from glass to glass by 0.6 to 1.2 V, depending on the layer, so only the mean of many is a prediction. A state's shares are as the DFT code divides it among the atoms, and another division would give other shares.", "zero_of_the_shifts": "The blank only adds HfO₂ to HfO₂, which should shift nothing, yet its vacuum step lies 0.21 ± 0.05 V from that of the stack with no layer, for an unknown cause. So the zero of these shifts is unsure by about that much, and those from the blank were mostly more negative than the measured ones. This layer's mean shift is negative from the blank and positive from the stack with no layer, so the calculation doesn't show which way it moves a threshold.", "threshold_shift_of_all_cells_V": {"mean": -0.165, "standard_error": 0.078, "cells": 126, "mean_from_the_stack_with_no_layer": 0.047}, "r2SCAN": {"vacuum_step_hafnia_less_silica_eV": -3.178, "slab_gap_eV": 2.723, "highest_filled_state_shares": {"Si": 0.03, "O": 0.97, "Hf": 0.0, "W": 0.0, "Ta": 0.0}, "lowest_empty_state_shares": {"Si": 0.0, "O": 0.38, "Hf": 0.06, "W": 0.55, "Ta": 0.0}, "threshold_shift_V": 2.167, "largest_force_left_eV_per_angstrom": 0.11, "dopants": {"Ta": {"effective_coordination_number": 4.46, "oxygen_bond_angstrom": 1.899, "share_of_its_oxygens_on_Si": 0.2, "share_of_its_oxygens_on_Hf": 0.9}, "W": {"effective_coordination_number": 4.85, "oxygen_bond_angstrom": 1.858, "share_of_its_oxygens_on_Si": 0.09, "share_of_its_oxygens_on_Hf": 0.73}}, "Si_O_Si_bridges": 44, "oxygens_on_one_Si": 8, "O_O_bonds": 0}, "structure_from_the_learned_potentials": {"cell_angstrom": [10.5, 10.5, 28.0], "elements": "Si O Si Si Si O O O O Si O O Si O O O O O Si O O Si O O Si Si O Si O Si O O O O Si O O Si O Si O O O Si Si O Si Si Si O Si O O O Si O O O O O O O O Si O O O O O Si O O Hf O Hf O O O O O O Hf O O O Hf Hf O Hf O O Hf Hf Hf O O Hf O Hf O O Hf Hf Hf O Hf O O O Hf O O Hf Hf Hf O O O O O O Hf O O Hf O O O O O O O O O O Hf O O Hf Hf O O O O O O O O O O W W Ta Ta O O O O O", "tags": "000010011100010000011100110110011101101110000110110000111001101111001000221212122212212122222111211121122122221122122121122111222221111112111111111111111111111", "positions_angstrom": [[8.664, 9.329, 6.035], [10.185, 8.838, 5.974], [7.684, 6.596, 5.888], [7.259, 2.282, 8.314], [7.904, 8.766, 11.427], [2.057, 10.131, 5.956], [5.978, 1.662, 7.52], [2.409, 5.618, 10.925], [3.788, 7.802, 11.665], [2.742, 2.342, 8.931], [9.453, 3.037, 5.042], [3.985, 9.291, 7.432], [4.941, 5.082, 6.062], [10.185, 10.274, 9.36], [10.035, 4.465, 7.291], [1.264, 8.725, 8.02], [8.048, 9.364, 7.555], [1.68, 3.224, 8.088], [7.469, 8.053, 8.355], [7.215, 8.441, 15.618], [3.572, 7.316, 9.271], [5.94, 7.395, 15.419], [6.226, 5.941, 5.545], [8.746, 0.332, 5.425], [5.191, 4.392, 9.03], [3.775, 6.449, 10.705], [8.416, 2.32, 7.199], [9.167, 0.699, 10.241], [4.076, 3.218, 9.208], [5.539, 1.998, 5.975], [4.389, 0.881, 5.704], [10.376, 5.71, 11.925], [0.198, 7.854, 10.378], [7.902, 1.358, 9.476], [3.386, 0.126, 6.746], [2.152, 1.827, 10.355], [0.364, 4.71, 9.705], [2.026, 5.938, 5.909], [8.546, 10.252, 11.396], [3.488, 9.32, 11.094], [6.674, 3.678, 8.943], [6.88, 1.986, 5.052], [7.811, 8.13, 5.287], [4.512, 8.522, 8.733], [0.859, 4.606, 8.205], [10.063, 1.85, 10.915], [1.057, 1.965, 11.557], [1.22, 8.806, 6.398], [1.01, 4.868, 11.175], [5.019, 5.466, 10.234], [9.922, 4.499, 5.662], [8.8, 5.603, 5.266], [1.813, 5.718, 7.51], [5.887, 7.891, 8.214], [10.371, 7.322, 11.888], [1.198, 3.515, 12.034], [6.529, 8.866, 12.229], [4.932, 5.23, 7.665], [3.539, 5.602, 5.443], [2.041, 9.587, 10.439], [1.16, 0.956, 12.82], [0.9, 5.006, 5.145], [4.628, 9.598, 9.948], [0.804, 9.1, 9.522], [7.81, 8.168, 9.919], [8.87, 7.794, 12.28], [4.967, 3.49, 5.751], [1.839, 7.519, 5.656], [6.369, 6.007, 14.719], [8.409, 1.913, 5.628], [7.998, 6.759, 7.503], [3.024, 1.074, 7.989], [6.246, 5.278, 21.433], [7.358, 3.528, 21.142], [4.697, 0.278, 18.844], [10.079, 0.025, 20.945], [6.062, 1.911, 19.35], [7.689, 1.778, 22.956], [9.77, 5.48, 14.803], [4.88, 1.775, 22.908], [10.078, 3.52, 20.94], [3.582, 0.025, 22.531], [0.184, 8.811, 19.23], [2.11, 0.024, 21.139], [7.36, 0.03, 21.143], [0.462, 7.251, 14.979], [0.994, 1.775, 21.422], [6.048, 5.085, 19.342], [0.996, 8.775, 21.424], [2.438, 8.776, 22.954], [2.437, 1.778, 22.947], [8.834, 3.525, 22.529], [0.996, 5.274, 21.422], [0.013, 3.532, 18.748], [0.919, 5.354, 19.245], [0.866, 7.708, 13.081], [6.247, 8.779, 21.431], [8.919, 2.058, 19.028], [4.827, 6.848, 18.796], [2.939, 10.405, 17.963], [4.83, 0.028, 20.948], [2.049, 6.094, 17.523], [7.599, 3.523, 18.775], [8.833, 0.027, 22.531], [7.691, 5.276, 22.958], [9.69, 6.941, 18.88], [10.132, 1.776, 22.901], [4.88, 5.276, 22.907], [2.108, 7.025, 21.14], [6.244, 1.778, 21.432], [5.831, 0.076, 17.208], [4.363, 5.602, 12.642], [3.583, 7.024, 22.532], [3.58, 3.525, 22.531], [10.037, 0.188, 18.763], [10.077, 7.024, 20.941], [4.88, 8.775, 22.904], [2.15, 6.504, 15.613], [2.437, 5.275, 22.953], [3.393, 1.95, 19.179], [4.783, 8.166, 14.645], [8.836, 7.025, 22.532], [7.69, 8.781, 22.958], [5.614, 7.243, 17.01], [4.638, 3.447, 18.672], [7.371, 3.311, 14.908], [4.829, 7.025, 20.948], [10.132, 5.273, 22.897], [4.829, 3.525, 20.949], [2.109, 3.527, 21.136], [10.132, 8.77, 22.9], [9.197, 3.668, 17.094], [2.436, 1.206, 15.596], [5.726, 8.866, 19.155], [0.923, 1.709, 19.284], [5.714, 2.217, 15.635], [1.601, 3.397, 17.452], [7.358, 7.029, 21.148], [0.74, 0.599, 14.738], [5.263, 9.656, 13.454], [3.038, 7.522, 18.411], [8.486, 10.178, 17.622], [8.875, 5.014, 19.127], [3.776, 5.139, 18.109], [6.716, 4.23, 12.33], [0.521, 0.815, 17.047], [5.903, 0.669, 14.482], [0.277, 9.246, 15.187], [6.281, 3.423, 17.304], [10.1, 2.281, 14.742], [2.27, 1.561, 17.422], [5.604, 4.765, 13.502], [9.136, 3.777, 15.232], [7.052, 9.055, 17.432], [4.743, 3.382, 14.362], [4.103, 2.29, 16.962], [0.114, 6.808, 17.146], [3.772, 10.265, 12.367], [7.951, 7.684, 18.413]]}, "structure_after_r2SCAN": {"cell_angstrom": [10.5, 10.5, 28.0], "elements": "Si O Si Si Si O O O O Si O O Si O O O O O Si O O Si O O Si Si O Si O Si O O O O Si O O Si O Si O O O Si Si O Si Si Si O Si O O O Si O O O O O O O O Si O O O O O Si O O Hf O Hf O O O O O O Hf O O O Hf Hf O Hf O O Hf Hf Hf O O Hf O Hf O O Hf Hf Hf O Hf O O O Hf O O Hf Hf Hf O O O O O O Hf O O Hf O O O O O O O O O O Hf O O Hf Hf O O O O O O O O O O W W Ta Ta O O O O O", "tags": "000010011100010000011100110110011101101110000110110000111001101111001000221212122212212122222111211121122122221122122121122111222221111112111111111111111111111", "positions_angstrom": [[8.664, 9.329, 6.035], [10.185, 8.838, 5.974], [7.684, 6.596, 5.888], [7.259, 2.282, 8.314], [7.952, 8.83, 11.4], [2.057, 10.131, 5.956], [5.978, 1.662, 7.52], [2.501, 5.634, 10.999], [3.77, 7.846, 11.633], [2.766, 2.359, 8.914], [9.453, 3.037, 5.042], [3.985, 9.291, 7.432], [4.941, 5.082, 6.062], [10.271, 10.393, 9.304], [10.035, 4.465, 7.291], [1.264, 8.725, 8.02], [8.048, 9.364, 7.555], [1.68, 3.224, 8.088], [7.469, 8.053, 8.355], [7.639, 9.001, 15.618], [3.559, 7.317, 9.229], [6.339, 7.979, 15.434], [6.226, 5.941, 5.545], [8.746, 0.332, 5.425], [5.205, 4.409, 9.031], [3.8, 6.509, 10.659], [8.416, 2.32, 7.199], [9.247, 0.767, 10.22], [4.096, 3.233, 9.196], [5.539, 1.998, 5.975], [4.389, 0.881, 5.704], [10.493, 5.86, 11.983], [0.188, 7.974, 10.394], [7.945, 1.404, 9.497], [3.386, 0.126, 6.746], [2.205, 1.891, 10.364], [0.414, 4.81, 9.717], [2.026, 5.938, 5.909], [8.675, 10.271, 11.353], [3.525, 9.376, 11.106], [6.679, 3.68, 8.951], [6.88, 1.986, 5.052], [7.811, 8.13, 5.287], [4.512, 8.522, 8.733], [0.859, 4.606, 8.205], [10.124, 1.89, 10.97], [1.128, 2.079, 11.559], [1.22, 8.806, 6.398], [1.058, 4.977, 11.183], [5.029, 5.482, 10.252], [9.922, 4.499, 5.662], [8.8, 5.603, 5.266], [1.813, 5.718, 7.51], [5.887, 7.891, 8.214], [10.394, 7.463, 11.915], [1.214, 3.623, 12.035], [6.587, 9.076, 12.209], [4.932, 5.23, 7.665], [3.539, 5.602, 5.443], [2.084, 9.653, 10.433], [1.363, 1.17, 12.882], [0.9, 5.006, 5.145], [4.658, 9.598, 9.944], [0.84, 9.177, 9.508], [7.806, 8.184, 9.923], [8.862, 7.842, 12.294], [4.967, 3.49, 5.751], [1.839, 7.519, 5.656], [6.679, 6.558, 14.766], [8.409, 1.913, 5.628], [7.998, 6.759, 7.503], [3.024, 1.074, 7.989], [6.706, 5.906, 21.46], [7.817, 4.156, 21.169], [5.172, 0.943, 18.825], [10.539, 0.654, 20.972], [6.53, 2.531, 19.388], [8.148, 2.407, 22.983], [10.153, 5.951, 14.891], [5.339, 2.404, 22.935], [10.538, 4.149, 20.968], [4.041, 0.653, 22.558], [0.623, 9.425, 19.265], [2.569, 0.653, 21.166], [7.819, 0.658, 21.17], [0.863, 7.707, 14.998], [1.454, 2.403, 21.449], [6.503, 5.694, 19.372], [1.456, 9.403, 21.451], [2.897, 9.404, 22.981], [2.896, 2.406, 22.974], [9.294, 4.153, 22.556], [1.456, 5.902, 21.45], [0.468, 4.15, 18.783], [1.391, 5.961, 19.282], [0.889, 8.007, 13.051], [6.706, 9.408, 21.458], [9.367, 2.661, 19.11], [5.255, 7.452, 18.811], [3.368, 10.977, 18.082], [5.29, 0.656, 20.975], [2.515, 6.618, 17.497], [8.054, 4.134, 18.767], [9.293, 0.656, 22.558], [8.15, 5.904, 22.986], [10.169, 7.549, 18.895], [10.591, 2.404, 22.928], [5.34, 5.905, 22.934], [2.568, 7.653, 21.168], [6.703, 2.407, 21.459], [6.327, 0.694, 17.17], [4.59, 5.865, 12.79], [4.042, 7.652, 22.56], [4.039, 4.153, 22.558], [10.439, 0.797, 18.806], [10.536, 7.652, 20.968], [5.34, 9.403, 22.931], [2.59, 6.996, 15.591], [2.897, 5.903, 22.98], [3.825, 2.572, 19.288], [5.139, 8.769, 14.744], [9.296, 7.654, 22.559], [8.15, 9.41, 22.985], [6.062, 7.867, 17.048], [5.092, 4.047, 18.715], [7.82, 3.676, 15.005], [5.288, 7.654, 20.975], [10.592, 5.902, 22.924], [5.288, 4.154, 20.976], [2.569, 4.155, 21.163], [10.592, 9.399, 22.927], [9.66, 4.192, 17.14], [2.87, 1.786, 15.691], [6.19, 9.504, 19.148], [1.369, 2.318, 19.309], [6.196, 2.579, 15.708], [2.096, 3.989, 17.501], [7.818, 7.657, 21.175], [1.187, 1.049, 14.828], [5.47, 10.127, 13.374], [3.472, 8.076, 18.399], [8.924, 10.764, 17.64], [9.344, 5.627, 19.135], [4.266, 5.731, 18.102], [7.007, 4.653, 12.475], [0.965, 1.348, 17.124], [6.147, 1.179, 14.349], [0.756, 9.694, 15.257], [6.71, 4.005, 17.337], [10.562, 2.737, 14.846], [2.699, 2.117, 17.517], [5.907, 5.204, 13.653], [9.566, 4.225, 15.266], [7.503, 9.611, 17.436], [5.131, 3.848, 14.632], [4.633, 2.671, 17.138], [0.576, 7.342, 17.164], [3.842, 10.364, 12.349], [8.423, 8.272, 18.431]]}, "run_times": ["melt and quench of 2 cells with the learned potential PET-MAD, 64 runs (159 atoms): 2,509 to 5,052 s each on 4 vCPUs (AMD EPYC, Intel Xeon).", "r²SCAN relaxation, 128 runs (159 atoms): 104 to 680 s each on 16 vCPUs (AMD EPYC, Intel Xeon).", "HSE06 single point, 4 runs (159 atoms): 399 to 726 s each on 16 vCPUs (AMD EPYC)."]}